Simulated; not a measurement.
{"formula": "ScTaO4", "space_group": "Pnc2", "property": "point defect", "of": {"defect": "O vacancy", "site": ["O", "4c", 0.1862, 0.212, 0.2857]}, "method": {"name": "DD-RSH-CAM supercell at one k-point, with the atoms held where r²SCAN left them after a search in PBEsol, and corrected for its size", "program": "VASP 6.6.1, with our DFT code for the band gap and the permittivities, and pydefect 0.10.1 for the correction", "known_error": "Seven anion vacancies' levels were 0.2 eV from measured ones on average."}, "notes": ["The remaining notes are on the crystal's structure and ground state.", "In a wide-gap oxide of Ti, V, Nb, Ta, Mo or W, the gap in r²SCAN is typically 0 to 15% below the measured edge of absorption, by our tests."], "caution": "Some of these results are doubtful; see the notes after them.", "structure": {"cell": {"a": 5.141, "b": 4.781, "c": 5.686}, "sites": [["Sc", "2a", 0, 0, 0], ["Ta", "2b", 0.5, 0, 0.354], ["O", "4c", 0.1862, 0.212, 0.2857], ["O", "4c", 0.342, 0.738, 0.5638]], "relaxed_in": "r²SCAN", "starting_structure": "a calculated one from the Alexandria database"}, "values": {"host_band_gap_eV": 6.36, "stable_charges": [2, 1, 0], "further_charges_may_be_stable": true, "transition_levels": [{"charges": "+2/+1", "above_valence_band_eV": 4.33, "below_conduction_band_eV": 2.02}, {"charges": "+1/0", "above_valence_band_eV": 5.03, "below_conduction_band_eV": 1.32}]}, "ground_state": {"method": "r²SCAN", "program": "our DFT code", "energy_above_hull_meV_per_atom": 17, "magnetic_order": "none"}, "notes_on_the_results": {"notes": ["Charges from +2 to 0 were calculated, in a supercell of 96 atoms whose images lie 11.1 Å apart. There, at one mean-value k-point, away from Γ, VASP relaxed seven defect structures with PBEsol, and then, with r²SCAN, the best at each charge that the defect held. A relaxation stops, often at its first step in the second functional, once it is predicted to gain under 4 meV more in the first or 8 meV in the second, and that gain is counted. One that runs out of steps may have up to 50 meV left. The size correction (after Kumagai and Oba) uses a static permittivity of 21 to 27 by axis. Of two sites it is on the one that is lowest at a charge of +2, by 0.49 eV in PBEsol. Its other charges were started only there, and on another site its levels may differ.", "VASP then ran DD-RSH-CAM on three of the defect's structures and on the perfect cell, with the atoms held. Those are the states that were stable in r²SCAN or might become so, and the hybrid hasn't tested any other charge. The valence-band top is the perfect cell's highest level, moved by r²SCAN's step from its k-point to the true top, and the gap of 6.4 eV is DD-RSH-CAM's by our DFT code. These values leave out spin–orbit coupling, which narrows the ground state's gap by 0.02 eV. DD-RSH-CAM's share of exact exchange falls from 100% at short range to 21% at long range, which is the inverse of the crystal's electronic permittivity, and is half way between at 0.3 Å. Where a band edge is made of d levels whose shell isn't full, DD-RSH-CAM's gap can be far too wide: by 1 to 3 eV in the monoxides from MnO to NiO (Liu et al., 2020, J. Phys.: Condens. Matter 32, 015502). In our tests it is 0.7 eV too wide in TiO₂, whose shell is empty, and in LiCoO₂, whose cobalt has no moment, it is 6.5 eV where HSE06 gives 4.2.", "As the Fermi level rises through the gap, the defect's charge goes from +2 to +1, then 0. (+2/+1) lies 4.33 eV above the valence-band top and 2.02 eV below the conduction-band bottom. (+1/0) lies 5.03 eV above the valence-band top and 1.32 eV below the conduction-band bottom. No negative state was found to be stable in the gap.", "Counting from the valence-band top, the study from r²SCAN's energies, in HSE06's gap of 5.2 eV, has (+2/+1) at 3.63 eV; (+1/0) at 4.26 eV. That puts (+2/+1) 1.62 eV and (+1/0) 0.98 eV below HSE06's conduction-band bottom.", "At a charge of +2, its nearest Ta (at first 1.94 Å away) moves about 0.35 Å outwards, and its 2 nearest Sc (at first 2.07 to 2.14 Å away) move about 0.25 Å outwards. At a charge of +1, with one unpaired electron and 53% of the atoms' spin on one Ta, its nearest Ta (at first 1.94 Å away) moves about 0.15 Å outwards, and its 2 nearest Sc (at first 2.07 to 2.14 Å away) move about 0.15 Å outwards. At a charge of 0, its nearest Ta (at first 1.94 Å away) moves about 0.05 Å outwards, and its 2 nearest Sc (at first 2.07 to 2.14 Å away) move by under 0.05 Å on average.", "No run was made at a negative charge, since the search stops where PBEsol shows no level of the defect's own for more electrons, so such a state isn't ruled out.", "The remaining notes are on the crystal's structure and ground state.", "The crystal lies 17 meV per atom above another structure of this formula, one from the Materials Project in space group P2/c."]}, "run_times": {"this_property": ["Our DFT code, r²SCAN DFPT permittivity and Born charges with their ground state (12 atoms, 72 k-points, further k-points of its own for the field's response): 8 s on 16 vCPUs (AMD EPYC).", "Our DFT code, RPA@r²SCAN dielectric matrix at one q-point with its ground state (12 atoms, 4 k-points, 1,254 empty bands, 150 eV screening cutoff): 62 s on 16 vCPUs (Intel Xeon).", "Our DFT code, DD-RSH-CAM single point (12 atoms, 36 k-points): 36 s on 16 vCPUs (Intel Xeon).", "Our DFT code, DD-RSH-CAM's screened stand-in single point with band energies (12 atoms, 36 k-points, bands at 1 k-point): 32 s on 16 vCPUs (Intel Xeon).", "Our DFT code, r²SCAN single point (12 atoms, 72 k-points): 10 s on 4 vCPUs (AMD EPYC).", "Our DFT code, HSE06 single point with band energies (12 atoms, 36 k-points, bands at 1 k-point): 24 s on 16 vCPUs (AMD EPYC).", "Our DFT code, r²SCAN single point with band energies (12 atoms, 128 k-points, bands at 4 k-points): 13 s on 4 vCPUs (AMD EPYC).", "Our DFT code, r²SCAN DFPT Γ-point phonons, permittivity and Born charges with their ground state (12 atoms, 72 k-points, further k-points of its own for the field's response): 25 s on 16 vCPUs (AMD EPYC).", "pydefect, finite-size charge corrections, 9 runs: 2 to 3 s each on 4 vCPUs, summing to 21 s.", "Its runs, timed or not, include those on the perfect crystal, and the semilocal search for the defect's structures."]}}